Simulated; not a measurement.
{"formula": "Y2IrGa6", "space_group": "C2/m", "property": "relaxed structure and formation energy", "method": {"name": "r²SCAN", "program": "dft", "known_error": "On alloys and other crystals with few anions or none in our tests, it missed measured formation enthalpies by 0.05 eV per atom and volumes by 1.5% on average. Its competing phases and elements may have used any of our builds. Put on one zero, their energies agreed within 0.13 meV per atom in nine of ten, but about one magnetic run in fifty ended in another state."}, "notes": ["The values with spin–orbit coupling rest on a further run, with no atom moved. All the others leave it out.", "The hull is built from a list of measured and predicted phases of these elements, in the same method. Most of those were relaxed by a learned potential and then loosely by DFT, which in a few left the potential's cell as it was.", "In our tests the cohesive energies of 22 transition metals missed by 0.4 eV per atom on average, and a compound carries its elements' errors in proportion.", "The states at the Fermi level are averaged over about 0.1 eV.", "A label such as Ga1 counts that element's sites, in the structure's order.", "The formation energy is relative to hcp Y (ferromagnetic in r²SCAN, unlike the real metal; the moments lower that metal by about 40 meV per Y atom), fcc Ir and α-Ga.", "Our list of phases has no other structure of this formula, so none was compared."], "structure": {"cell": {"a": 10.341, "b": 5.59, "c": 5.794, "beta": 99.06}, "sites": [["Y", "4i", 0.3543, 0, 0.1476], ["Ir", "2a", 0, 0, 0], ["Ga", "4i", 0.1587, 0, 0.7041], ["Ga", "8j", 0.1165, 0.2606, 0.3312]], "relaxed_in": "r²SCAN", "before_relaxation": {"source": "a calculated one from the Alexandria database", "space_group": "C2/m", "cell": {"a": 10.407, "b": 5.659, "c": 5.836, "beta": 99.26}, "sites": [["Y", "4i", 0.3541, 0, 0.1485], ["Ir", "2a", 0, 0, 0], ["Ga", "4i", 0.1585, 0, 0.7074], ["Ga", "8j", 0.1162, 0.2607, 0.3313]]}}, "values": {"formation_energy_eV_per_atom": -0.629, "energy_above_hull_meV_per_atom": 103, "cohesive_energy_eV_per_atom": 4.23, "band_gap_eV": 0.0, "states_at_fermi_level_per_eV_per_atom": 0.41, "unenhanced_sommerfeld_coefficient_mJ_per_K2_per_mol_of_atoms": 0.96, "density_g_per_cm3": 7.92, "volume_Å3_per_atom": 18.37, "magnetic_order": "none", "formation_energy_with_spin_orbit_eV_per_atom": -0.628, "band_gap_with_spin_orbit_eV": 0.0, "states_at_fermi_level_with_spin_orbit_per_eV_per_atom": 0.38, "dimensions_of_bonding": 3, "is_polar": false, "nearest_neighbours_Å": {"Ir–Ga": 2.55, "Y–Ga": 2.93}, "neighbours": {"Y": "11 Ga at 2.93 to 3.27 Å, 3 Ir (2 at 3.35 and 1 at 3.63 Å) and 3 Y (1 at 3.69 and 2 at 3.77 Å)", "Ir": "6 Ga at 2.55 Å and 4 Y at 3.35 Å", "Ga1": "1 Ir at 2.55 Å, 6 Ga (2 at 2.59, 2 at 2.72 and 2 at 3.17 Å) and 3 Y (2 at 2.93 and 1 at 3.01 Å)", "Ga2": "1 Ir at 2.55 Å, 6 Ga at 2.59 to 3.17 Å and 4 Y at 3.06 to 3.27 Å"}, "lowest_mixture_of_other_formulas": [{"formula": "YGa2", "space_group": "P6/mmm", "share_of_atoms": 0.37, "formation_energy_eV_per_atom": -0.773, "structure_is_from": "the Materials Project"}, {"formula": "Y2Ir3Ga9", "space_group": "Cmcm", "share_of_atoms": 0.346, "formation_energy_eV_per_atom": -0.739, "structure_is_from": "the Materials Project"}, {"formula": "Y4Ir3Ga16", "space_group": "P4/mmm", "share_of_atoms": 0.284, "formation_energy_eV_per_atom": -0.671, "structure_is_by_analogy": true}], "energy_above_that_mixture_meV_per_atom": 103}, "notes_on_the_results": {"notes": ["DFT reaches this structure both by itself and after a learned potential has taken the relaxation's first steps. No distortion of lower symmetry was looked for, except any that an order of spins or orbitals brings, so the crystal may be unstable against one.", "No lower state came from starting with parallel or opposed spins."]}, "run_times": {"relaxation_and_ground_state": ["The learned potential PET-MAD, first guess at the structure, which DFT may not use (9 atoms): 9 s on 4 vCPUs (AMD EPYC).", "r²SCAN single point, 6 runs (9 atoms): from 12 s (245 k-points, light settings) to 24 s (60 k-points, spin-polarised) on 4 vCPUs (Intel Xeon), summing to 1.9 min.", "r²SCAN single point, 8 runs: from 6 s (9 atoms, 560 k-points) to 29 s (18 atoms, 144 k-points, spin-polarised, light settings) on 16 vCPUs, summing to 2.3 min.", "r²SCAN relaxation, 3 runs (9 atoms): from 6 s (96 k-points, 5 steps) to 14 s (288 k-points, 10 steps) on 16 vCPUs (AMD EPYC), summing to 30 s.", "r²SCAN single point with band energies (9 atoms, 300 k-points, bands at 375 k-points): 9 s on 16 vCPUs (AMD EPYC).", "r²SCAN single point with density of states (9 atoms, 135 k-points, 1,080-point k-mesh for the density of states): 7 s on 16 vCPUs (AMD EPYC).", "r²SCAN+SOC single point with density of states (9 atoms, 135 k-points, 1,080-point k-mesh for the density of states): 53 s on 16 vCPUs (Intel Xeon).", "Together these used 71 vCPU-minutes."]}}